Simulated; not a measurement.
{"formula": "Cs3RbTe2", "space_group": "P-4m2", "property": "effective masses", "method": {"name": "r²SCAN+rVV10 without spin–orbit coupling or phonons, as the bare bands' conductivity masses, averaged over each edge's carriers at 300 K", "program": "The DFT code and BoltzTraP2 26.3.1", "known_error": "We have no test on bands as narrow as its holes', whose masses depend strongly on the functional, and whose real carriers often hop as small polarons, while in our tests the electrons' masses of 12 semiconductors were 8% off HSE06's."}, "notes": ["A carrier's mass is the harmonic mean over directions.", "The distance to the next band is the least at one k-point, among the states within 0.1 eV of the edge.", "Spin–orbit coupling on its heavy atoms can change the masses markedly.", "The remaining notes are on the crystal's structure and ground state.", "The gap in r²SCAN+rVV10 is typically 20 to 30% too narrow, by our tests.", "With spin–orbit coupling a gap in r²SCAN+rVV10 is usually too narrow, so it needn't be nearer the real one than the gap without."], "structure": {"cell": {"a": 6.205, "c": 8.771}, "sites": [["Cs", "1a", 0, 0, 0], ["Cs", "1b", 0.5, 0.5, 0], ["Cs", "1c", 0.5, 0.5, 0.5], ["Rb", "1d", 0, 0, 0.5], ["Te", "2g", 0, 0.5, 0.2564]], "relaxed_in": "r²SCAN+rVV10", "starting_structure": "a calculated one from the Open Quantum Materials Database"}, "values": {"electron_mass_mₑ": 0.33, "electron_masses_by_direction_mₑ": {"in the ab plane": 0.33, "along c": 0.34}, "electron_density_of_states_mass_mₑ": 0.33, "effective_density_of_conduction_states_at_300_K_per_cm3": 4.7e+18, "conduction_bottom_at": "Γ", "distance_to_the_next_conduction_band_eV": 0.56, "hole_mass_mₑ": 3.1, "hole_masses_by_direction_mₑ": {"in the ab plane": 3.9, "along c": 2.2}, "hole_density_of_states_mass_mₑ": 3.4, "effective_density_of_valence_states_at_300_K_per_cm3": 1.6e+20, "valence_top_at": "M", "distance_to_the_next_valence_band_eV": 0.0}, "ground_state": {"method": "r²SCAN+rVV10", "program": "dft", "energy_above_hull_meV_per_atom": 34, "magnetic_order": "none"}, "run_times": {"this_property": ["r²SCAN+rVV10 single point with band energies, 2 runs (6 atoms, 36 k-points): 17 s (bands at 24 k-points) and 23 s (bands at 39 k-points) on 4 vCPUs (Intel Xeon).", "r²SCAN+rVV10 single point with band energies, 4 runs (6 atoms, 36 k-points): from 13 s to 17 s (both of those: bands at 320 k-points) on 16 vCPUs, summing to 61 s.", "BoltzTraP2, band interpolation and Boltzmann transport (6 atoms, 7 bands, 272 irreducible k-points): 8 s on 4 vCPUs (AMD EPYC).", "Together these used 19 vCPU-minutes."]}}